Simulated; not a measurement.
{"formula": "Sr8Sb5I", "space_group": "I-4", "property": "Bader charges", "method": {"name": "r²SCAN+rVV10, with Bader's analysis of the density", "program": "our DFT code", "known_error": "In our tests on over 100 crystals, our DFT code's and VASP's mean charges of an element differed by 0.01 e in the median, and by about 0.3 e at most, in perchlorates, where our DFT code's match a calculation with all the electrons."}, "notes": ["A Bader charge is not an oxidation state: in a salt it's usually smaller, and in an alloy it also counts how the atoms share the space.", "Our own script averages the atoms' charges, and gives any maximum of the density on a bond between two like atoms of a non-metal or metalloid to those atoms.", "The values leave out spin–orbit coupling.", "The remaining notes are on the crystal's structure and ground state.", "The gap in r²SCAN+rVV10 is typically 20 to 30% too narrow, by our tests.", "With spin–orbit coupling a gap in r²SCAN+rVV10 is usually too narrow, so it needn't be nearer the real one than the gap without."], "structure": {"cell": {"a": 9.994, "c": 9.977}, "sites": [["Sr", "8g", 0.0743, 0.3146, 0.933], ["Sr", "8g", 0.075, 0.166, 0.3023], ["Sb", "2a", 0, 0, 0], ["Sb", "8g", 0.1321, 0.249, 0.6181], ["I", "2c", 0, 0.5, 0.25]], "relaxed_in": "r²SCAN+rVV10", "starting_structure": "a calculated one from the Alexandria database"}, "values": {"mean_charges_e": {"Sr": 1.38, "Sb": -2.03, "I": -0.93}, "mean_basin_volumes_Å3": {"Sr": 21.7, "Sb": 55.0, "I": 49.7}}, "ground_state": {"method": "r²SCAN+rVV10", "program": "our DFT code", "energy_above_hull_meV_per_atom": 0, "magnetic_order": "none"}, "run_times": {"this_property": ["Our DFT code, r²SCAN+rVV10 single point with Bader charges (14 atoms, 72 k-points): 42 s on 4 vCPUs (Intel Xeon)."]}}